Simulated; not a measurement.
{"formula": "ThMgCu2Si2", "space_group": "P-3m1", "property": "band gap", "method": {"name": "HSE06, without phonons or spin–orbit coupling", "program": "dft", "known_error": "In our tests HSE06 closed several narrow gaps, of up to 0.3 eV, and an optical one of 0.75 eV. A zero can also be false where the real crystal has a lower symmetry."}, "values": {"band_gap_eV": 0.0, "band_gap_with_spin_orbit_eV": null}, "structure": {"cell": {"a": 4.128, "c": 7.036}, "sites": [["Th", "1a", 0, 0, 0], ["Mg", "1b", 0, 0, 0.5], ["Cu", "2d", "1/3", "2/3", 0.3108], ["Si", "2d", "1/3", "2/3", 0.729]], "relaxed_in": "r²SCAN", "starting_structure": "a calculated one from the Alexandria database"}, "ground_state": {"method": "r²SCAN", "program": "dft", "energy_above_hull_meV_per_atom": 18, "band_gap_eV": 0.0, "band_gap_with_spin_orbit_eV": 0.0, "magnetic_order": "none"}, "notes_on_the_results": {"notes": ["HSE06 with spin–orbit coupling wasn't run, since so plain a metal would have no gap with it either."]}, "run_times": {"this_property": ["HSE06 single point with band energies (6 atoms, 196 k-points, bands at 7 k-points): 29 s on 16 vCPUs (Intel Xeon)."]}}